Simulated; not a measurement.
{"formula": "MgP4O11", "space_group": "Cmce", "property": "electric field gradients and quadrupole couplings", "method": {"name": "r²SCAN", "program": "dft", "known_error": "In our tests on 74 crystals, 83 quadrupole couplings of various elements lay typically 10% from the measured ones, and within 25% four times in five, though small ones can be far off."}, "notes": ["The gradients are for atoms at rest. Vzz is the tensor's principal value of largest size. A coupling is the size of eQVzz/h, for the isotope's tabulated quadrupole moment Q (Stone, IAEA, INDC(NDS)-0833, 2021). A site's number counts its element's sites in the structure's order.", "The remaining notes are on the crystal's structure and ground state.", "The gap in r²SCAN is typically 20 to 30% too narrow, by our tests."], "values": {"sites": {"Mg": {"Vzz_1e21_V_per_m2": -0.185, "asymmetry": 0.45, "Vzz_axis": "towards a neighbouring O", "isotope": "25Mg", "quadrupole_coupling_size_MHz": 0.889, "highest_NQR_line_MHz": 0.257}, "P1": {"Vzz_1e21_V_per_m2": -9.67, "asymmetry": 0.53}, "P2": {"Vzz_1e21_V_per_m2": -10.1, "asymmetry": 0.4}, "P3": {"Vzz_1e21_V_per_m2": -6.16, "asymmetry": 0.34}, "O1": {"Vzz_1e21_V_per_m2": 14.2, "asymmetry": 0.4, "isotope": "17O", "quadrupole_coupling_size_MHz": 8.76, "highest_NQR_line_MHz": 2.55}, "O2": {"Vzz_1e21_V_per_m2": 8.73, "asymmetry": 0.03, "isotope": "17O", "quadrupole_coupling_size_MHz": 5.4, "highest_NQR_line_MHz": 1.62}, "O3": {"Vzz_1e21_V_per_m2": 8.61, "asymmetry": 0.02, "isotope": "17O", "quadrupole_coupling_size_MHz": 5.33, "highest_NQR_line_MHz": 1.6}, "O4": {"Vzz_1e21_V_per_m2": 14.1, "asymmetry": 0.25, "isotope": "17O", "quadrupole_coupling_size_MHz": 8.75, "highest_NQR_line_MHz": 2.59}, "O5": {"Vzz_1e21_V_per_m2": 8.61, "asymmetry": 0.18, "isotope": "17O", "quadrupole_coupling_size_MHz": 5.33, "highest_NQR_line_MHz": 1.59}, "O6": {"Vzz_1e21_V_per_m2": 8.29, "asymmetry": 0.17, "isotope": "17O", "quadrupole_coupling_size_MHz": 5.13, "highest_NQR_line_MHz": 1.53}, "O7": {"Vzz_1e21_V_per_m2": 13.1, "asymmetry": 0.44, "isotope": "17O", "quadrupole_coupling_size_MHz": 8.12, "highest_NQR_line_MHz": 2.35}}}, "structure": {"cell": {"a": 12.464, "b": 11.141, "c": 12.341}, "sites": [["Mg", "8f", 0, 0.2355, 0.031], ["P", "8d", 0.1675, 0, 0], ["P", "8f", 0, 0.1047, 0.2865], ["P", "16g", 0.1756, 0.0674, 0.6589], ["O", "8e", 0.25, 0.3739, 0.25], ["O", "8f", 0, 0.1548, 0.3967], ["O", "8f", 0, 0.178, 0.1882], ["O", "16g", 0.0992, 0.0114, 0.2714], ["O", "16g", 0.1129, 0.1146, 0.9782], ["O", "16g", 0.1257, 0.1564, 0.589], ["O", "16g", 0.2482, 0.0261, 0.4012]], "relaxed_in": "r²SCAN", "starting_structure": "a calculated one from the Open Quantum Materials Database"}, "ground_state": {"method": "r²SCAN", "program": "dft", "energy_above_hull_meV_per_atom": 0, "magnetic_order": "none"}, "run_times": {"this_property": ["r²SCAN single point with electric field gradients (64 atoms, 63 k-points): 41 s on 16 vCPUs (Intel Xeon)."]}}